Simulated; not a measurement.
{"formula": "TiCu2Zn2", "space_group": "Immm", "property": "orbital make-up of the electronic states", "method": {"name": "r²SCAN, with Löwdin's projections of the states", "program": "our DFT code", "known_error": "In our tests on 61 crystals, our DFT code and VASP agreed within 0.05 eV on a centre and 1 point on a share nine times in ten, but another choice of orbitals often changes a share by 10 to 60% of itself, and typically moves a centre by 0.1 eV, or by 0.3 for an early metal's d and 0.7 for a metal's p."}, "notes": ["Our DFT code projects the states on free atoms' orbitals, made orthogonal by Löwdin's method, and our own script averages over energy, so counts and shares are approximate.", "A shell's centre is the mean energy of the middle 80% of its filled states, over all its element's atoms, and its marks are the means around their 10% and 90% points. Its count includes its share of the bonds, so a formally empty shell has one too.", "In our tests against measurement (in arXiv:1505.05245 and arXiv:2007.11150), r²SCAN put the d states of Zn and Cd 1.6 to 3.2 eV too high.", "Energies are from the Fermi level, and states are counted down to −12 eV, or −17 for Ti 3d and Zn 3d. A shell may have gaps between its marks, so its centre is a mean and needn't be a level. Weight in a distant band can pull a mark far out, and the centre too.", "Densities of states are of both spins, and are converged to about 5%, except beside narrow peaks and in dips. Those at the Fermi level are averaged over about 0.1 eV, so beside a steep edge they take in its tail.", "The rest of the states lies in shells that aren't named, such as most elements' outer s, or in no orbital, as between the atoms. Most metals' empty p shells aren't projected on, so their neighbours' counts and shares take in part of that weight."], "caution": "The crystal's structure or ground state is in some doubt; see the notes after the results.", "values": {"filled_shells": {"Ti 3d": {"electrons_per_atom": 3.2, "centre_eV": -1.52, "lower_mark_eV": -4.7, "upper_mark_eV": -0.2}, "Cu 3d": {"electrons_per_atom": 9.8, "centre_eV": -3.09, "lower_mark_eV": -4.2, "upper_mark_eV": -2.1}, "Zn 3d": {"electrons_per_atom": 9.9, "centre_eV": -7.49, "lower_mark_eV": -7.9, "upper_mark_eV": -7.0}}, "states_at_the_fermi_level_per_eV_per_atom": 0.46, "mean_states_per_eV_per_atom_in_ranges_from_the_fermi_level": {"−1.5 to 0 eV": 0.55, "−0.3 to 0 eV": 0.58, "0 to 0.3 eV": 0.49, "0 to 1.5 eV": 0.57}, "shares_at_the_fermi_level_percent": {"Ti 3d": 54, "Cu 3d": 9, "Zn 3d": 1, "the rest": 35}, "states_at_the_fermi_level_per_eV_per_atom_of_its_element": {"Ti 3d": 1.25, "Cu 3d": 0.11, "Zn 3d": 0.012}}, "structure": {"cell": {"a": 2.74, "b": 4.232, "c": 11.659}, "sites": [["Ti", "2a", 0, 0, 0], ["Cu", "4j", 0.5, 0, 0.2117], ["Zn", "4i", 0, 0, 0.3941]], "relaxed_in": "r²SCAN", "starting_structure": "a calculated one from the Alexandria database"}, "ground_state": {"method": "r²SCAN", "program": "our DFT code", "energy_above_hull_meV_per_atom": 83, "magnetic_order": "antiferromagnetic", "kind_of_order_is_decided_in_this_method": false}, "notes_on_the_results": {"notes": ["Within 1.5 eV of the Fermi level the density of states, per eV and atom and averaged over about 0.1 eV, is highest (0.73) at −0.35 eV. Within 1.5 eV of the Fermi level it is lowest (0.40) at −1.10 eV.", "The remaining notes are on the crystal's structure and ground state.", "The magnetic order is undecided, since the lowest states are too close to rank with confidence. Only some starts reach its moments, and DFT often gives such a metal moments that the real one lacks, so this one's may not be real."]}, "run_times": {"this_property": ["Our DFT code, r²SCAN single point with density of states (10 atoms, 351 k-points, 2,304-point k-mesh for the density of states, spin-polarised): 74 s on 16 vCPUs (AMD EPYC)."]}}